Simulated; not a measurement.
{"guest": "C", "face": "NiSi(010)", "about": "C in place of Si, from the face inwards. That bears on whether it gathers at the face of a growing film of NiSi, or is buried in it. The face was cut from the crystal with a = 5.16, b = 3.36, c = 5.60 Å, with Ni and Si outermost.", "method": "Plane-wave PAW DFT in VASP 6.6.1, with its usual datasets at 450 eV. rev-vdW-DF2 made the structures, from the proposals of the learned potential PET-MAD. RPBE, BEEF-vdW and r²SCAN+rVV10 are single points on those, with all lengths scaled to each one's own lattice. The face is an ideal one, in a small cell with no other defect, and energies are electronic unless they say otherwise. The slab is Ni28Si28, 10.0 Å thick with its lowest 16 atoms held, in a cell of 0.58 nm² by 23.6 Å. Its k-mesh is 3×3 for structures and 5×5 for energies, which are extrapolated from a Gaussian smearing of 0.2 eV, and have a dipole correction. The slab's runs have no spin, and each state was tested for a magnet from one start in rev-vdW-DF2. Against rev-vdW-DF2's, lengths are +1.0% in RPBE, +0.5% in BEEF-vdW, -0.8% in r²SCAN+rVV10. The guest is counted from CH4 less 2 H2, in the gas, and the atom that it replaces from solid Si, which needn't be in equilibrium with this compound.", "search": "One Si atom was replaced in each of 4 of its planes. At each site, PET-MAD relaxed 32 starts up to 1.5 Å off the site, and DFT the lowest one or two that stayed within 2.4 Å of it and left the other atoms on theirs. Any structure in which whole planes of the film had slid was set aside, even if lower, since these values are for the unfaulted film. The guest may be lower between the atoms, on top of the face, or where a neighbour has filled the site, none of which is sought here, and nor is any barrier.", "known_errors": ["Our check against measurements, mostly quoted ones, had only lone atoms in pure metals, with no halogen and only two on a lattice site. It added the interstitials' zero-point energies. For the deepest H's energy against the enthalpy of solution in the bulk, in 14 cases (H), rev-vdW-DF2 was off by a mean 0.11 eV (24% of their mean size), and by 21% in the changes between them, which met our mark. The first figure is 42% in RPBE, 52% in BEEF-vdW and 23% in r²SCAN+rVV10. For the face's state against the deepest, beside the enthalpy of segregation, in 15 cases (C, S, Si and H), rev-vdW-DF2 was off by a mean 0.29 eV (23% of their mean size), and by 56% in the changes between them, which missed our mark. The first figure is 25% in RPBE, 25% in BEEF-vdW and 30% in r²SCAN+rVV10. Those on a lattice site were off by 0.70 eV (50%) and 0.75 eV (79%), against measurements that we had marked beforehand as weak.", "In random samples, the differences between a case's states and tops moved by a mean 0.01 eV (1% of their mean size) and at most 0.10 eV, in 174 cases, with two more k-points each way in rev-vdW-DF2. Lone atoms' formation energies then moved by a mean 0.01 eV (1% of their mean size) and at most 0.14 eV, in 171 cases. The Bader charges' grid wasn't tested.", "Our DFT code, a second code with its own datasets, differed on the energies between states and tops by a mean 0.02 eV (1% of their mean size) and at most 0.14 eV, in 122 cases, and in r²SCAN+rVV10 by a mean 0.02 eV (1% of their mean size) and at most 0.15 eV, in 122 cases. It didn't repeat the formation energies.", "On lattice sites, a larger slab moved those differences in rev-vdW-DF2 by a mean 0.11 eV (13% of their mean size) and at most 0.53 eV, in 18 cases, and the formation energies by a mean 0.09 eV (5% of their mean size) and at most 0.59 eV, in 20 cases.", "Between the atoms, a larger slab moved those differences in rev-vdW-DF2 by a mean 0.08 eV (4% of their mean size) and at most 0.37 eV, in 9 cases, and the formation energies by a mean 0.05 eV (4% of their mean size) and at most 0.20 eV, in 9 cases.", "With three times the starts, on the same potential, 1 of 119 states and 1 of 15 tops were new or over 0.05 eV lower."], "sites": [{"site_under_the_outermost_atoms_Å": 0.0, "the_guest_lies": "in the site", "formation_energy_eV": {"rev-vdW-DF2": 3.44, "RPBE": 3.71, "BEEF-vdW": 3.5, "r²SCAN+rVV10": 3.65, "range": "0.27 eV, 8% of their mean size", "signs": "agree"}, "energy_over_that_at_5.0_Å_eV": {"rev-vdW-DF2": -0.66, "RPBE": -0.81, "BEEF-vdW": -0.77, "r²SCAN+rVV10": -0.73, "range": "0.15 eV, 20% of their mean size", "signs": "agree"}, "in_rev-vdW-DF2": {"move_off_the_site_Å": 0.59, "height_over_the_clean_face's_outermost_atoms_Å": -0.51, "nearest_neighbours_Å": {"Ni": [1.88, 1.93, 1.97, 2.01]}, "bader_charge_e": -0.64, "largest_move_of_a_film_atom_Å": 0.28, "it_and_its_neighbours_Å": "C 0.00 0.00 -0.51; Ni -1.83 -0.35 -0.24; Ni -0.64 1.79 -0.20; Ni 1.73 -0.24 -1.43; Ni -0.27 -1.71 -1.52"}}, {"site_under_the_outermost_atoms_Å": 1.6, "the_guest_lies": "in the site", "formation_energy_eV": {"rev-vdW-DF2": 3.68, "RPBE": 4.12, "BEEF-vdW": 3.89, "r²SCAN+rVV10": 3.96, "range": "0.44 eV, 11% of their mean size", "signs": "agree"}, "energy_over_that_at_5.0_Å_eV": {"rev-vdW-DF2": -0.42, "RPBE": -0.39, "BEEF-vdW": -0.37, "r²SCAN+rVV10": -0.43, "range": "0.06 eV, 15% of their mean size", "signs": "agree"}, "in_rev-vdW-DF2": {"move_off_the_site_Å": 0.29, "height_over_the_clean_face's_outermost_atoms_Å": -1.74, "nearest_neighbours_Å": {"Ni": [1.86, 1.91, 1.99, 2.03, 2.04, 2.28]}, "bader_charge_e": -0.71, "largest_move_of_a_film_atom_Å": 0.68, "it_and_its_neighbours_Å": "C 0.00 0.00 -1.74; Ni -0.16 -1.48 -0.61; Ni 1.39 0.49 -0.52; Ni -0.14 1.98 -1.73; Ni 1.35 0.50 -3.18; Ni -1.97 0.35 -1.34; Ni 0.10 -1.75 -3.20"}}, {"site_under_the_outermost_atoms_Å": 3.3, "the_guest_lies": "in the site", "formation_energy_eV": {"rev-vdW-DF2": 4.13, "RPBE": 4.54, "BEEF-vdW": 4.28, "r²SCAN+rVV10": 4.42, "range": "0.41 eV, 9% of their mean size", "signs": "agree"}, "energy_over_that_at_5.0_Å_eV": {"rev-vdW-DF2": 0.02, "RPBE": 0.02, "BEEF-vdW": 0.02, "r²SCAN+rVV10": 0.03, "range": "0.01 eV, of values near zero", "signs": "too near zero to tell"}, "in_rev-vdW-DF2": {"move_off_the_site_Å": 0.19, "height_over_the_clean_face's_outermost_atoms_Å": -3.38, "nearest_neighbours_Å": {"Ni": [1.97, 2.01, 2.1, 2.13, 2.14, 2.33]}, "bader_charge_e": -0.69, "largest_move_of_a_film_atom_Å": 0.48, "it_and_its_neighbours_Å": "C 0.00 0.00 -3.38; Ni -1.97 -0.05 -3.38; Ni 1.54 -0.03 -2.09; Ni 1.59 -0.02 -4.75; Ni -0.49 -1.44 -1.88; Ni -0.48 -1.43 -4.88; Ni -0.84 2.17 -3.36"}}, {"site_under_the_outermost_atoms_Å": 5.0, "the_guest_lies": "in the site", "formation_energy_eV": {"rev-vdW-DF2": 4.1, "RPBE": 4.52, "BEEF-vdW": 4.26, "r²SCAN+rVV10": 4.39, "range": "0.42 eV, 10% of their mean size", "signs": "agree"}, "in_rev-vdW-DF2": {"move_off_the_site_Å": 0.17, "height_over_the_clean_face's_outermost_atoms_Å": -5.06, "nearest_neighbours_Å": {"Ni": [1.99, 2.06, 2.08, 2.13, 2.15, 2.32]}, "bader_charge_e": -0.69, "largest_move_of_a_film_atom_Å": 0.41, "it_and_its_neighbours_Å": "C 0.00 0.00 -5.06; Ni -0.09 1.99 -5.05; Ni 0.17 -1.55 -3.72; Ni 0.17 -1.56 -6.42; Ni 1.40 0.62 -6.55; Ni 1.40 0.62 -3.56; Ni -2.22 0.68 -5.04"}}], "doubts": ["Some of these results are doubtful; see the notes after them."], "notes_on_the_results": {"doubts": ["The state at 1.6 Å isn't the lowest that was found. A structure with one of the film's atoms moved by over 1.5 Å lies 0.28 eV lower, in rev-vdW-DF2 on the structures' mesh, and such structures weren't sought for themselves."]}, "run_times": ["rev-vdW-DF2 single points on a crystal at several volumes in VASP, 2 runs (2 to 8 atoms): 395 to 1,259 s each on 16 vCPUs (AMD EPYC).", "RPBE single points on a crystal at several volumes in VASP, 2 runs (2 to 8 atoms): 23 to 200 s each on 16 vCPUs (AMD EPYC).", "BEEF-vdW single points on a crystal at several volumes in VASP, 2 runs (2 to 8 atoms): 395 to 592 s each on 16 vCPUs (AMD EPYC).", "r²SCAN+rVV10 single points on a crystal at several volumes in VASP, 2 runs (2 to 8 atoms): 367 to 719 s each on 16 vCPUs (AMD EPYC).", "a search with the learned potential PET-MAD, 5 runs (56 atoms): 50 to 91 s each on 16 vCPUs (AMD EPYC).", "rev-vdW-DF2 relaxation of a slab in VASP, with the learned potential PET-MAD choosing the steps, 8 runs (56 atoms): 355 to 1,829 s each on 16 vCPUs (AMD EPYC, Intel Xeon).", "rev-vdW-DF2 single point on a slab in VASP, with Bader's charges by critic2, 5 runs (56 atoms): 396 to 850 s each on 16 vCPUs (AMD EPYC, Intel Xeon).", "RPBE, BEEF-vdW and r²SCAN+rVV10 single points on a slab in VASP, 5 runs (56 atoms): 1,999 to 3,460 s each on 16 vCPUs (AMD EPYC, Intel Xeon).", "rev-vdW-DF2 test for spin in VASP, 5 runs (56 atoms): 1,442 to 4,175 s each on 16 vCPUs (AMD EPYC, Intel Xeon).", "rev-vdW-DF2 relaxation of a molecule, and its single points in four functionals, in VASP, 2 runs (2 to 5 atoms): 132 to 153 s each on 16 vCPUs (AMD EPYC)."]}